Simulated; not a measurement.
{"fragment": "MoO2(acac)2", "formula": "MoC10H14O6", "covered_by": "H*, 8 in the cell, or 4.6 a nm²", "abbreviations": {"acac": "acetylacetonate, C5H7O2"}, "face": "Mo(110)", "about": "Part of a network of reactions for the thermal atomic layer deposition of Mo on itself. The slab was cut from the crystal at rev-vdW-DF2's lattice (a = 3.149 Å), and is 6.7 Å thick, with its lowest 50% of atoms held. In rev-vdW-DF2's tests of this slab with Cl, CO and an adatom, a finer k-mesh than the energies' moved an energy of adsorption by up to 0.03 eV (1.5%), a wider cell (where the site was the same) by 0.02 eV (0.8%), and more held layers by 0.02 eV (0.9%), where the percentages are of those energies' mean size. ", "method": "Plane-wave PAW DFT in our DFT code. rev-vdW-DF2 made the structures and vibrations, from starts that learned potentials proposed, and r²SCAN+rVV10, optB88-vdW and RPBE are single points on those structures. optB88-vdW is close kin to rev-vdW-DF2, so their agreement shows little. RPBE has no dispersion, so it binds large fragments too weakly, to the slab and to each other. A star marks what is adsorbed. Energies are electronic, with no zero-point energy unless they say so. PET-MAD ran with D3 dispersion. The slab is Mo100, with its lowest 50 atoms held, in a cell of 1.75 nm² by 27.5 Å, with a dipole correction. Its k-mesh is 2×2 shifted for structures and 3×3 for energies, which are extrapolated from a Gaussian smearing of 0.2 eV. Each energy had a search for lower electronic states. rev-vdW-DF2's also tested for a magnet, and the other methods have spin only where it found one. In a bond or a structure the slab's atoms are marked (s) and the layer's (l), and z is from the slab's highest atom under the layer alone. Atoms count as bonded within 1.22 times the sum of their covalent radii plus 0.1 Å, and hollows of different stacking aren't told apart. Wavenumbers are with the slab held still, so by the reduced mass the stretch of a bond to one of its atoms is too low, by up to about half where that atom is much the lighter. The layer is held still too, so the stretch of a heavy atom's bond to one of its light atoms can be several times too low. The layer's copies are spectators, and whatever the equation names is added to them. Every structure has that same count, which stay whole on the slab but are arranged anew, and its energy is taken against the layer alone, as its own search arranged it, which needn't be the lowest way. What is added can squeeze the spectators into the rest of a small cell, which can cost more than on a wide face at this coverage. Only a metal atom that is added, bare or in a complex, may bond to spectators, and not if one of its ligands is their like. Any other bond to one counts as another species, and so as another step. Whether such a layer would form, or last at a process's temperature, isn't tested here.", "the_layer_alone_in_rev-vdW-DF2": {"copies_by_their_bonds": {"H to 3 Mo": 8}}, "known_errors": ["Against 9 binding energies of H, O and small molecules on Ru, Rh and Ir, derived from measurements, the mean absolute error was 0.33 eV (29% of the mean size) in rev-vdW-DF2, 0.49 (43%) in r²SCAN+rVV10, 0.33 (29%) in optB88-vdW and 0.29 (25%) in RPBE. In rev-vdW-DF2, all of them were too strong. RPBE's error is mostly that of NH₃ and two alkanes, which it binds too weakly or not at all. In rev-vdW-DF2, 7 differences between them of over 0.2 eV (0.61 on average) were 25% off, and 100% had the right sign. So rev-vdW-DF2 missed our pass mark (0.2 eV and 25%, with differences under 50% off and 85% right in sign). Trends between faces are barely tested. No measured case had a halogen, a precursor or a large ligand, or was on Mo or a compound.", "In all 26 whole reactions that were checked against tabulated enthalpies (of metal halides, carbonyls and RuO₄), all four methods put the way from the gaseous precursor to the film too far uphill, by a mean 1.6 to 1.9 eV a molecule (47% to 57% of the mean size). Their spread doesn't show this error, and how it's shared among the steps is unknown.", "That check is of clean faces. Among spectators only two values were checked, water's binding among O on Ru and CO's barrier to burning among O on Rh (with 0.44 of a layer, against the measured 0.5), and the mean absolute error was 0.18 eV (20% of the mean size) in rev-vdW-DF2, 0.33 (37%) in r²SCAN+rVV10, 0.18 (21%) in optB88-vdW and 0.27 (30%) in RPBE. These are too few for a pass.", "A lower arrangement may exist. A fragment that is no step's reactant has seldom had such a start.", "Of 161 random states and tops on covered faces, a search twice as long from another seed found one lower by over 0.1 eV for 29 (18%), by 1.12 eV at most, and only a higher one for 25. It found one for 1 of the 2 that had none.", "In 14 random cases with no spin in the narrower cells, VASP's r²SCAN+rVV10 gave the saddles' heights over their two ends within 0.008 eV of this program's on average (1.0% of their mean size), and 0.04 eV at worst."], "search": "The learned potential PET-MAD relaxed 56 starts, and then 32 changes to the lowest. The starts brought the free molecule down onto the layer or into a hole in it, or took its poses from the clean face, so a lower form may lie behind a barrier. Another learned potential relaxed the lowest again. DFT relaxed 5 of the proposed structures. The given state is from one that was taken from the path of a step.", "reaction": "MoO2(acac)2(g) → MoO2(acac)2*", "its_energy_eV": {"covered": {"rev-vdW-DF2": -5.97, "r²SCAN+rVV10": -6.62, "optB88-vdW": -5.91, "RPBE": -2.62, "range": "4.00 eV, 76% of their mean size (0.71 eV without RPBE)", "signs": "agree"}, "clean": {"rev-vdW-DF2": -6.0, "r²SCAN+rVV10": -6.67, "optB88-vdW": -5.95, "RPBE": -2.74}}, "rise_from_the_clean_face_eV": {"r²SCAN+rVV10": 0.05, "optB88-vdW": 0.04, "RPBE": 0.13, "signs": "too near zero to tell"}, "entrance": "PET-MAD pressed the molecule through the layer onto the slab and lifted it off in several ways, and DFT relaxed only the highest point of the lowest one or two, with the height of its centre held and springs that keep its bonds from stretching far, which can raise it. A point whose layer then moved by over 0.8 Å is passed over, so the easiest way in may be lower. It lay 2.9 Å from the slab, and at -0.96 eV against the free molecule in rev-vdW-DF2. So no clear barrier over the gas was seen, but the potential may hide one further in. In rev-vdW-DF2 it takes 0.9 eV/Å to hold it there, so it's on a steep slope, and the top lies elsewhere.", "in_rev-vdW-DF2": {"bonded": "Mo to 4 Mo; C to 2 Mo; H to 1 Mo; C to 1 Mo; O to 1 Mo; O to 3 Mo (×2)", "bonded_on_the_clean_face": "Mo to 4 Mo; C to 1 Mo (×2); C to 3 Mo; H to 1 Mo; O to 1 Mo; O to 3 Mo (×2)", "bonds_to_the_slab_Å": {"Mo1–Mo(s)": [2.57, 2.95, 3.03, 3.22], "C8–Mo(s)": [2.39, 2.56], "H9–Mo(s)": [2.17], "C10–Mo(s)": [2.25], "O15–Mo(s)": [2.04], "O30–Mo(s)": [2.05, 2.11, 2.14], "O31–Mo(s)": [2.08, 2.1, 2.12]}, "own_bonds_Å": {"C2–C6": 1.5, "Mo1–O7": 2.07, "C6–O7": 1.28, "C6–C8": 1.44, "C8–C10": 1.53, "C10–C11": 1.52, "Mo1–O15": 2.11, "C10–O15": 1.44, "C16–C20": 1.5, "Mo1–O21": 2.05, "C20–O21": 1.29, "C20–C22": 1.4, "C22–C24": 1.4, "C24–C25": 1.5, "Mo1–O29": 2.07, "C24–O29": 1.29, "Mo1–O30": 2.23, "Mo1–O31": 2.11}, "bader_charge_e": -2.47, "bader_charges_e": {"Mo1": 1.69, "C2": 0.01, "C6": 0.74, "O7": -1.11, "C8": -0.31, "C10": 0.2, "C11": 0.03, "O15": -1.04, "C16": 0.02, "C20": 0.73, "O21": -1.12, "C22": -0.04, "C24": 0.74, "C25": 0.01, "O29": -1.11, "O30": -1.11, "O31": -1.1}, "work_function_eV": {"the_layer_alone": 4.85, "with_it": 4.01}, "wavenumbers_cm-1": "39 48 53 68 86 95 97 106 117 142 151 156 167 172 190 213 217 249 250 255 277 283 303 306 362 374 380 388 420 436 442 457 465 486 497 530 534 552 583 585 638 664 673 773 775 830 905 929 936 966 982 997 1000 1008 1012 1016 1029 1062 1089 1127 1177 1267 1287 1339 1340 1344 1346 1357 1399 1410 1410 1412 1415 1422 1424 1432 1440 1510 1517 2658 2892 2927 2933 2939 2977 2996 2999 3000 3009 3046 3051 3053 3114", "to_the_nearest_spectators_Å": ["H9–H(l) 2.45", "H5–H(l) 2.92", "H19–H(l) 2.94"], "structure_Å": "Mo1 0.00 0.00 2.19; C2 3.40 -2.10 3.59; H3 3.53 -1.89 4.67; H4 2.81 -3.02 3.50; H5 4.39 -2.25 3.13; C6 2.65 -0.96 2.98; O7 1.48 -0.73 3.44; C8 3.24 -0.09 1.98; H9 4.36 -0.19 2.05; C10 2.85 1.39 2.02; C11 3.43 2.17 3.18; H12 3.03 1.79 4.14; H13 4.52 2.10 3.19; H14 3.16 3.24 3.10; O15 1.42 1.56 2.03; C16 -2.35 2.76 4.56; H17 -1.52 3.28 5.06; H18 -3.21 2.68 5.23; H19 -2.64 3.39 3.69; C20 -1.89 1.43 4.06; O21 -0.78 1.46 3.40; C22 -2.63 0.27 4.31; H23 -3.55 0.37 4.89; C24 -2.24 -1.03 3.94; C25 -3.05 -2.22 4.36; H26 -3.53 -2.64 3.45; H27 -3.83 -1.96 5.09; H28 -2.39 -3.00 4.76; O29 -1.19 -1.31 3.25; O30 -2.01 0.15 1.25; O31 0.50 -1.83 1.27; Mo(s) 1.02 1.77 0.05; Mo(s) 2.02 -0.91 0.11; Mo(s) -1.63 1.77 0.05; Mo(s) -0.77 -0.88 -0.10; Mo(s) 4.66 -0.84 -0.01; Mo(s) 3.76 1.74 -0.01; Mo(s) -3.48 -0.81 0.01; Mo(s) 0.17 -3.44 -0.01; H(l) 5.99 -1.74 1.08; H(l) 4.19 -4.33 1.09; H(l) -4.02 3.41 1.10"}, "doubts": ["Some of these results are doubtful; see the notes after them."], "notes_on_the_results": {"doubts": ["In rev-vdW-DF2 1 of 5 starts of MoO2(acac)2* didn't stay as they were. The lowest of those became MoO2(acac)* + acac*, 0.33 eV above the given state, which may be short-lived.", "In rev-vdW-DF2 1 of 4 starts of MoO2(acac)2* on the clean face didn't stay as they were. The lowest of those became MoO(acac)2* + O*, 0.04 eV below the given state, which may be short-lived."]}, "run_times": ["a search for a fragment's layers with the learned potential PET-MAD (142 atoms): 2,122 s on 16 vCPUs (AMD EPYC).", "anneals by molecular dynamics, and relaxations with a learned potential, and not DFT (108 atoms): 107 s on one shared H100.", "relaxations with a learned potential, and not DFT, 2 runs (108 to 139 atoms): 2 s each on one shared H100.", "rev-vdW-DF2 relaxation of a slab in our DFT code, 9 runs (108 to 139 atoms): 71 to 3,441 s each on 16 vCPUs (AMD EPYC, Intel Xeon).", "rev-vdW-DF2 single point on a slab in our DFT code, with a search for lower electronic states, 3 runs (108 atoms): 53 to 314 s each on 16 vCPUs (AMD EPYC).", "a search for a fragment's poses with the learned potential PET-MAD (131 atoms): 2,301 s on 16 vCPUs (AMD EPYC).", "a search for a fragment's poses among spectators with the learned potential PET-MAD (139 atoms): 1,525 s on 16 vCPUs (AMD EPYC).", "a run of our DFT code that needed more memory, 4 runs (108 to 139 atoms): 192 to 527 s each on 16 vCPUs (AMD EPYC).", "rev-vdW-DF2 single point on a slab in our DFT code, with a search for lower electronic states, 4 runs (108 to 139 atoms): 233 to 432 s each on 32 vCPUs (AMD EPYC, Intel Xeon).", "r²SCAN+rVV10 single point on a slab in our DFT code, with a search for lower electronic states, 4 runs (108 to 139 atoms): 252 to 883 s each on 16 vCPUs (AMD EPYC, Intel Xeon).", "optB88-vdW single point on a slab in our DFT code, with a search for lower electronic states, 4 runs (108 to 139 atoms): 94 to 325 s each on 16 vCPUs (AMD EPYC, Intel Xeon).", "RPBE single point on a slab in our DFT code, with a search for lower electronic states, 4 runs (108 to 139 atoms): 68 to 345 s each on 16 vCPUs (AMD EPYC, Intel Xeon).", "rev-vdW-DF2 force constants of an adsorbate by finite differences in our DFT code, 6 runs (139 atoms): 1,351 to 3,990 s each on 16 vCPUs (AMD EPYC, Intel Xeon).", "rev-vdW-DF2 relaxation with a molecule's height held in our DFT code, with the learned potential PET-MAD choosing the steps, 2 runs (139 atoms): 704 to 900 s each on 16 vCPUs (AMD EPYC)."]}